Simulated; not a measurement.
{"formula": "Y2TeO6", "space_group": "P2_12_12_1", "property": "elastic stiffness", "method": {"name": "r²SCAN, from the stresses under strains of about 1% with the atoms relaxed, at 0 K", "program": "dft", "known_error": "In our tests of r²SCAN on semiconductors and insulators without moments, the bulk modulus was typically 6% from the measured one (167 crystals), and the shear modulus 4%, mostly too high (57)."}, "notes": ["The constants are the independent ones, in Voigt's notation, with x along a and y in the plane of a and b.", "The first three moduli are a polycrystal's, as Hill's means of Reuss's and Voigt's bounds, and they give the sound speeds and the Debye temperature. The hydrostatic bulk modulus is a single crystal's, in the limit of zero pressure. The minimum conductivity is Cahill's estimate of what vibrations alone would carry in the same solid fully disordered, at high temperature, and isn't the crystal's.", "An elastically stable crystal can still have unstable vibrations.", "The values leave out spin–orbit coupling.", "The remaining notes are on the crystal's structure and ground state.", "The gap in r²SCAN is typically 20 to 30% too narrow, by our tests."], "caution": "The crystal's structure or ground state is in some doubt; see the notes after the results.", "values": {"bulk_modulus_GPa": 142, "shear_modulus_GPa": 67.5, "young_modulus_GPa": 175, "poisson_ratio": 0.29, "elastically_stable": true, "elastic_constants_GPa": {"C11": 245, "C12": 102, "C13": 106, "C22": 230, "C23": 85.7, "C33": 220, "C44": 62.9, "C55": 66.8, "C66": 75.3}, "density_g_per_cm3": 5.61, "hydrostatic_bulk_modulus_GPa": 141, "bulk_modulus_bounds_GPa": [141, 142], "shear_modulus_bounds_GPa": [67.3, 67.7], "universal_anisotropy_index": 0.04, "bulk_over_shear_modulus": 2.1, "young_moduli_along_x_y_z_GPa": [175, 177, 165], "linear_compressibilities_along_x_y_z_per_TPa": [1.89, 2.53, 2.65], "longitudinal_sound_speed_km_per_s": 6.43, "transverse_sound_speed_km_per_s": 3.47, "mean_sound_speed_km_per_s": 3.87, "debye_temperature_K": 488, "minimum_lattice_thermal_conductivity_W_per_m_K": 1.3}, "structure": {"cell": {"a": 5.264, "b": 9.074, "c": 9.944}, "sites": [["Y", "4a", 0.02, 0.1037, 0.4619], ["Y", "4a", 0.0381, 0.2173, 0.8649], ["Te", "4a", 0.0386, 0.4949, 0.352], ["O", "4a", 0.0858, 0.8452, 0.0289], ["O", "4a", 0.1676, 0.9482, 0.2985], ["O", "4a", 0.1824, 0.6402, 0.8214], ["O", "4a", 0.1874, 0.6402, 0.2386], ["O", "4a", 0.2321, 0.1139, 0.0701], ["O", "4a", 0.2428, 0.5853, 0.4944]], "relaxed_in": "r²SCAN", "starting_structure": "a measured one from the Crystallography Open Database"}, "ground_state": {"method": "r²SCAN", "program": "dft", "energy_above_hull_meV_per_atom": 0, "magnetic_order": "none"}, "notes_on_the_results": {"notes": ["The remaining notes are on the crystal's structure and ground state.", "Learned potentials relaxed some other structures of this formula and put them higher, and DFT didn't calculate them, so one may still be lower."]}, "run_times": {"this_property": ["r²SCAN relaxation in a fixed cell for the elastic constants, 7 runs (36 atoms, 54 k-points): from 32 s (3 steps) to 69 s (5 steps) on 16 vCPUs (AMD EPYC), summing to 6.7 min."]}}